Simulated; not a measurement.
{"formula": "MgNb2Pd9", "space_group": "P4/mmm", "property": "plasma frequency and Fermi velocity", "method": {"name": "r²SCAN", "program": "The DFT code and BoltzTraP2 26.3.1", "known_error": "In our tests on 28 metals, its plasma frequencies missed the measured ones by 13% in the median and were mostly too high, most of all in the magnets Fe and FeSn, at 1.7 and 2.6 times the measured."}, "notes": ["BoltzTraP2 interpolated the bands from 126 irreducible k-points. The sums over the Fermi surface are at 300 K, without spin–orbit coupling. The plasma frequency is Drude's, unscreened. All electrons are taken to have one mean free path λ, which isn't calculated. Correlations that make electrons heavier are left out."], "structure": {"cell": {"a": 3.932, "c": 11.834}, "sites": [["Mg", "1a", 0, 0, 0], ["Nb", "2g", 0, 0, 0.3261], ["Pd", "1c", 0.5, 0.5, 0], ["Pd", "2e", 0, 0.5, 0.5], ["Pd", "2h", 0.5, 0.5, 0.3374], ["Pd", "4i", 0, 0.5, 0.172]], "relaxed_in": "r²SCAN", "starting_structure": "a calculated one from the Alexandria database"}, "values": {"plasma_frequency_eV": 2.09, "rms_fermi_velocity_1e5_m_per_s": 3.47, "resistivity_times_mean_free_path_1e-16_ohm_m2": 46.3, "lowest_plasma_frequency_eV": 1.52, "highest_plasma_frequency_eV": 2.33, "resistivity_times_mean_free_path_along_best_axis_1e-16_ohm_m2": 36.5, "resistivity_times_mean_free_path_along_worst_axis_1e-16_ohm_m2": 101}, "ground_state": {"method": "r²SCAN", "program": "dft", "energy_above_hull_meV_per_atom": 18, "magnetic_order": "none"}, "notes_on_the_results": {"notes": ["The plasma frequency is 2.33 eV in the ab plane and 1.52 along c, with a root mean square of 2.09. On their own k-mesh, these sums have 0.21 states per eV and atom at the Fermi level.", "The resistivity times λ is 36.5 × 10⁻¹⁶ Ω m² in the ab plane and 101 along c, with a harmonic mean of 46.3."]}, "run_times": {"this_property": ["r²SCAN single point with band energies (12 atoms, 256 k-points, bands at 56 k-points): 19 s on 4 vCPUs (AMD EPYC).", "r²SCAN single point with band energies, 2 runs (12 atoms, 256 k-points): 14 s (bands at 126 k-points) and 22 s (bands at 320 k-points) on 16 vCPUs (AMD EPYC).", "BoltzTraP2, band interpolation and Boltzmann transport, 2 runs (12 atoms, 7 bands): 4 s (56 irreducible k-points) and 5 s (126 irreducible k-points) on 4 vCPUs (AMD EPYC).", "Together these used 11 vCPU-minutes."]}}